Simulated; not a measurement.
{"fragment": "CHCHCC", "formula": "C4H2", "face": "Ir(100)", "about": "Part of a network of reactions for the thermal atomic layer deposition of Ir on itself. The slab was cut from the crystal at rev-vdW-DF2's lattice (a = 3.859 Å), and is 7.7 Å thick, with its lowest 60% of atoms held. In rev-vdW-DF2 its surface energy is 22% above that of the lowest face that was tried, (111). In rev-vdW-DF2's tests of this slab with Cl, CO and an adatom, a finer k-mesh than the energies' moved an energy of adsorption by up to 0.009 eV (0.5%), a wider cell (where the site was the same) by 0.02 eV (0.9%), and more held layers by 0.06 eV (3.3%), where the percentages are of those energies' mean size. This face is as it was cut. A real clean Ir(100) takes on a denser, nearly hexagonal top layer, which many adsorbates undo, and which wasn't calculated.", "method": "Plane-wave PAW DFT. rev-vdW-DF2 made the structures and vibrations, from starts that learned potentials proposed, and r²SCAN+rVV10, optB88-vdW and RPBE are single points on those structures. optB88-vdW is close kin to rev-vdW-DF2, so their agreement shows little, and RPBE has no dispersion, so it binds large fragments too weakly. A star marks what is adsorbed. Each fragment is alone in its cell on a clean face, where a film that grows is crowded and rough. Energies are electronic, with no zero-point energy unless they say so. The slab is Ir80, with its lowest 48 atoms held, in a cell of 1.19 nm² by 25 Å, with a dipole correction. Its k-mesh is 2×2 shifted for structures and 3×3 shifted for energies, which are extrapolated from a Gaussian smearing of 0.2 eV. Each energy had a search for lower electronic states. rev-vdW-DF2's also tested for a magnet, and the other methods have spin only where it found one. Free molecules and solids were relaxed in rev-vdW-DF2 too, in cells and meshes of their own, and each method has one cutoff for them and the slab. Atoms count as bonded within 1.22 times the sum of their covalent radii plus 0.1 Å, and hollows of different stacking aren't told apart. Wavenumbers are with the slab held still, so by the reduced mass the stretch of a bond to one of its atoms is too low, by up to about half where that atom is much the lighter.", "search": "The learned potential PET-MAD relaxed 112 starts, which were made by docking it at random sites. It then tried 64 changes to the lowest. Another learned potential relaxed 144 more starts. DFT relaxed 2 of the proposed structures.", "known_errors": ["Against 9 binding energies of H, O and small molecules on Ru, Rh and Ir, derived from measurements, the mean absolute error was 0.33 eV (29% of the mean size) in rev-vdW-DF2, 0.49 (43%) in r²SCAN+rVV10, 0.33 (29%) in optB88-vdW and 0.29 (25%) in RPBE. In rev-vdW-DF2, all of them were too strong. RPBE's error is mostly that of NH₃ and two alkanes, which it binds too weakly or not at all. In rev-vdW-DF2, 7 differences between them of over 0.2 eV (0.61 on average) were 25% off, and 100% had the right sign. So rev-vdW-DF2 missed our pass mark (0.2 eV and 25%, with differences under 50% off and 85% right in sign). Trends between faces are barely tested. No measured case had a halogen, a precursor or a large ligand, or was on Mo or a compound.", "A random 75 early fragments were searched again, about three times as hard and from another seed. In rev-vdW-DF2 that found a state over 0.1 eV lower (3% of a mean formation energy) in 6 of them, by at most 0.8 eV. The larger ones among them had had about 50 to 65 starts on PET-MAD, where later ones have 112."], "first_starts_that_became_something_else_on_PET-MAD": {"CCHCC* + H*": 2, "CHCCC* + H*": 2, "cyclo[C(C)CHCH]*": 1}, "formation_energy_eV": {"reaction": "4 CH4(g) → CHCHCC* + 7 H2(g)", "rev-vdW-DF2": 3.6, "r²SCAN+rVV10": 3.93, "optB88-vdW": 3.78, "RPBE": 5.03, "range": "1.43 eV, 35% of their mean size (0.33 eV without RPBE)", "signs": "agree"}, "in_rev-vdW-DF2": {"bonded": "C to 2 Ir (×3); C to 1 Ir", "bonds_to_the_slab_Å": {"C1–Ir(s)": [2.02, 2.03], "C2–Ir(s)": [2.01, 2.16], "C3–Ir(s)": [2.28], "C5–Ir(s)": [2.11, 2.11]}, "own_bonds_Å": {"C1–C2": 1.42, "C2–C3": 1.43, "C3–H4": 1.1, "C3–C5": 1.48, "C5–H6": 1.1}, "bader_charge_e": -0.66, "bader_charges_e": {"C1": -0.28, "C2": -0.27, "C3": -0.02, "H4": 0.08, "C5": -0.24, "H6": 0.07}, "work_function_eV": {"clean": 5.81, "with_it": 5.36}, "d_band_centre_of_the_bonded_atoms_when_clean_eV": -2.02, "largest_move_of_a_slab_atom_Å": 0.14, "wavenumbers_cm-1": "204 283 362 400 423 476 496 567 641 748 847 892 1031 1145 1239 1368 2985 3022", "poses_and_their_eV_above_it_on_the_structures_mesh": [["C to 2 Ir (×3); C to 1 Ir", 0.0], ["C to 2 Ir (×3); C to 1 Ir", 0.38]], "structure_Å": "C1 0.00 0.00 1.19; C2 0.15 -1.39 1.46; C3 -0.52 -2.53 1.99; H4 -1.19 -2.43 2.86; C5 -0.08 -3.90 1.62; H6 -0.11 -4.63 2.45; Ir(s) -1.36 1.02 0.11; Ir(s) 1.37 1.03 0.10; Ir(s) -1.46 -1.72 0.08; Ir(s) 1.51 -1.68 0.01; Ir(s) -1.37 -4.43 0.05; Ir(s) 1.33 -4.37 0.11"}, "run_times": ["a search for a fragment's poses with the learned potential PET-MAD (86 atoms): 672 s on 16 vCPUs (Intel Xeon).", "relaxations with a learned potential, and not DFT (86 atoms): 22 s on one shared H100.", "rev-vdW-DF2 relaxation of a slab, 3 runs (80 to 86 atoms): 58 to 177 s each on 16 vCPUs (AMD EPYC, Intel Xeon).", "rev-vdW-DF2 single point on a slab, with a search for lower electronic states, 3 runs (80 to 86 atoms): 29 to 641 s each on 16 vCPUs (AMD EPYC).", "r²SCAN+rVV10 single point on a slab, with a search for lower electronic states, 2 runs (80 to 86 atoms): 193 to 445 s each on 16 vCPUs (AMD EPYC, Intel Xeon).", "optB88-vdW single point on a slab, with a search for lower electronic states, 2 runs (80 to 86 atoms): 49 to 242 s each on 16 vCPUs (AMD EPYC, Intel Xeon).", "RPBE single point on a slab, with a search for lower electronic states, 2 runs (80 to 86 atoms): 54 to 56 s each on 16 vCPUs (AMD EPYC, Intel Xeon).", "rev-vdW-DF2 force constants of an adsorbate by finite differences in the DFT code (86 atoms): 824 s on 16 vCPUs (AMD EPYC)."]}